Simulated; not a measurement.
{"formula": "Sc5RhIn4", "space_group": "P4/mmm", "property": "relaxed structure and formation energy", "method": {"name": "r²SCAN", "program": "dft", "known_error": "On alloys and other crystals with few anions or none in our tests, it missed measured formation enthalpies by 0.05 eV per atom and volumes by 1.5% on average. Its competing phases and elements may have used any of our builds. Put on one zero, their energies agreed within 0.13 meV per atom in nine of ten, but about one magnetic run in fifty ended in another state."}, "notes": ["A learned potential took the relaxation's first steps, and DFT finished it. No distortion of lower symmetry was looked for, except any that an order of spins or orbitals brings, so the crystal may be unstable against one.", "The hull is built from a list of measured and predicted phases of these elements, in the same method. Most of those were relaxed by a learned potential and then loosely by DFT, which in a few left the potential's cell as it was.", "In our tests the cohesive energies of 22 transition metals missed by 0.4 eV per atom on average, and a compound carries its elements' errors in proportion.", "The states at the Fermi level are averaged over about 0.1 eV.", "A label such as Sc1 counts that element's sites, in the structure's order.", "The formation energy is relative to hcp Sc (ferromagnetic in r²SCAN, unlike the real metal; the moments lower that metal by about 40 meV per Sc atom), fcc Rh and tetragonal In.", "Our list of phases has no other structure of this formula, so none was compared.", "r²SCAN can give a metal moments that are too large, or that the real one lacks, and can choose the wrong order."], "caution": "Some of these results are doubtful; see the notes after them.", "values": {"formation_energy_eV_per_atom": -0.649, "energy_above_hull_meV_per_atom": 13, "cohesive_energy_eV_per_atom": 4.17, "band_gap_eV": 0.0, "states_at_fermi_level_per_eV_per_atom": 0.52, "unenhanced_sommerfeld_coefficient_mJ_per_K2_per_mol_of_atoms": 1.23, "density_g_per_cm3": 6.17, "volume_Å3_per_atom": 21.19, "magnetic_order": "ferrimagnetic", "kind_of_order_is_decided_in_this_method": false, "net_moment_μB_per_formula_unit": 0.47, "dimensions_of_bonding": 3, "is_polar": false, "nearest_neighbours_Å": {"Sc–Rh": 2.78, "Sc–In": 3.13}, "neighbours": {"Sc1": "8 In at 3.14 Å and 4 Sc at 3.19 Å [cuboctahedron]", "Sc2": "8 In (4 at 3.13 and 4 at 3.14 Å) and 4 Sc at 3.19 Å [cuboctahedron]", "Sc3": "4 Rh at 2.78 Å, 4 In at 3.19 Å and 5 Sc (4 at 3.19 and 1 at 3.25 Å)", "Rh": "8 Sc at 2.78 Å and 4 Rh at 3.19 Å [distorted cuboctahedron]", "In1": "8 Sc at 3.14 Å and 4 In at 3.19 Å [cuboctahedron]", "In2": "8 Sc (4 at 3.13 and 4 at 3.19 Å) and 4 In at 3.19 Å [cuboctahedron]"}, "shortest_distances_of_other_pairs_Å": {"Rh–In": 3.88}, "lowest_mixture_of_other_formulas": [{"formula": "Sc11Rh4In9", "space_group": "Cmmm", "share_of_atoms": 0.6, "formation_energy_eV_per_atom": -0.753, "structure_is_from": "Alexandria"}, {"formula": "ScIn", "space_group": "P4/mmm", "share_of_atoms": 0.25, "formation_energy_eV_per_atom": -0.556, "structure_is_from": "the Materials Project"}, {"formula": "Sc2In", "space_group": "P6_3/mmc", "share_of_atoms": 0.15, "formation_energy_eV_per_atom": -0.477, "structure_is_from": "the Materials Project"}], "energy_above_that_mixture_meV_per_atom": 13}, "structure": {"cell": {"a": 3.189, "c": 20.842}, "sites": [["Sc", "1a", 0, 0, 0], ["Sc", "2g", 0, 0, 0.21], ["Sc", "2g", 0, 0, 0.422], ["Rh", "1d", 0.5, 0.5, 0.5], ["In", "2h", 0.5, 0.5, 0.1049], ["In", "2h", 0.5, 0.5, 0.314]], "relaxed_in": "r²SCAN", "before_relaxation": {"source": "a calculated one from the Alexandria database", "space_group": "P4/mmm", "cell": {"a": 3.287, "c": 19.83}, "sites": [["Sc", "1a", 0, 0, 0], ["Sc", "2g", 0, 0, 0.2101], ["Sc", "2g", 0, 0, 0.4211], ["Rh", "1d", 0.5, 0.5, 0.5], ["In", "2h", 0.5, 0.5, 0.105], ["In", "2h", 0.5, 0.5, 0.3139]]}}, "notes_on_the_results": {"notes": ["The relaxed crystal is itself among the listed phases, one from Alexandria.", "The magnetic order is undecided, since the lowest states are too close to rank with confidence."]}, "run_times": {"relaxation_and_ground_state": ["The learned potential PET-MAD, first guess at the structure, which DFT may not use (10 atoms): 17 s on 4 vCPUs (AMD EPYC).", "r²SCAN single point (10 atoms, 50 k-points, spin-polarised): 17 s on 4 vCPUs (AMD EPYC).", "r²SCAN relaxation, 4 runs (spin-polarised): from 16 s (10 atoms, 196 k-points, 5 steps) to 43 s (20 atoms, 242 k-points, 5 steps) on 16 vCPUs (AMD EPYC), summing to 1.7 min.", "r²SCAN single point, 7 runs (10 atoms, light settings): from 10 s (200 k-points) to 23 s (200 k-points, spin-polarised) on 4 vCPUs (AMD EPYC), summing to 2.1 min.", "r²SCAN single point, 10 runs (spin-polarised): from 12 s (10 atoms, 484 k-points) to 63 s (40 atoms, 64 k-points, light settings) on 16 vCPUs (AMD EPYC), summing to 3.8 min.", "r²SCAN single point, 4 runs (20 atoms, spin-polarised, light settings): from 28 s (121 k-points) to 33 s (100 k-points) on 16 vCPUs (AMD EPYC), summing to 2.0 min.", "r²SCAN single point with band energies (10 atoms, 484 k-points, bands at 126 k-points, spin-polarised): 25 s on 16 vCPUs (AMD EPYC).", "Together these used 2.3 vCPU-hours."]}}